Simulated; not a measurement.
{"property": "hyperfine couplings of a paramagnetic defect, as ESR and ENDOR would see them", "host": "β-Ga₂O₃", "formula": "Ga2O3", "defect": "Li on a site of Ga next to N on a site of O", "symbol": "Li_Ga–N_O", "charge": 0, "spin_S": "1/2", "lies_on": "site 1 of O's 3 kinds (3 Ga at a mean 1.91 Å in the crystal) and site 2 of Ga's 2 kinds (6 O at a mean 2.00 Å in the crystal)", "method": "Every coupling is calculated by DFT, and not measured, in the plane-wave PAW program VASP 6.6.1 (a patched build), with the tensors as in Szász, Hornos, Marsman and Gali (Phys. Rev. B 88, 075202). Each is under its method's name: the screened hybrid HSE06; DD-PBE0, an unscreened hybrid with a share of 1/ε∞ = 0.265 of exact exchange (with ε∞ from r²SCAN in our DFT code); the meta-GGA r²SCAN; or the GGA PBEsol. With less exact exchange a trapped carrier tends to spread further. The cell has 170 sites, on r²SCAN's lattice from our DFT code, with the Γ point alone, a cutoff of 435 eV and the PAW files Ga_d_GW, Li_sv_GW, N and O. The starting structure and the spin came from an earlier search over sites, shapes and spins, in r²SCAN and HSE06 in our DFT code. HSE06 relaxed it at that spin, aiming at forces under 0.05 eV/Å. Each method was then made self-consistent at that one structure and spin, from HSE06's orbitals. The contact term includes VASP's perturbative term for the core's polarisation at N and O, which VASP finds with a GGA's potential in every method. It leaves out the frozen core's polarisation at Ga. The calculation is scalar-relativistic, with no spin–orbit coupling, and so has no g shift and no orbital term. It has no vibrations either. Nuclear spins, moments and abundances are from EasySpin's table, after Stone (IAEA INDC(NDS)-0658 and 0650).", "lab_check": "For nuclei other than transition-metal guests' own, the method passed its check against 73 measured couplings of 45 centres: HSE06's median error in a coupling's size was 7%, with 65 within 30%. DD-PBE0's was 7%, r²SCAN's 10% and PBEsol's 19%. HSE06's median error in 16 measured quadrupole couplings' sizes was 8%, and 58 of 71 centres had the point group of their source's model. Signs weren't checked, and many of the measured values were read from abstracts or from others' tables. Another 8 measured centres have no finished calculation.", "known_error": "In tests in HSE06 on a few centres, the largest coupling of the atom with the most spin changed by up to 7% in a cell twice as large (5 centres, in SiC, AlN, Si₃N₄ and HfO₂), by up to 3% with a higher cutoff and finer grids (9 centres), and by under 1% when relaxed further (10). In the first two of those tests, weaker couplings changed by up to 11% and 6%. All of those were at the Γ point. For five more centres in smaller cells of InGaZnO₄, In₂O₃ and ZnO, three of them at a mean-value point, the higher cutoff and finer grids changed none by over 4%. In narrower gaps the spin reaches further, and the errors are larger: for Se⁺ in Si, in PBEsol, 512 sites on a mesh changed the nearest Si's coupling by about 20%, and a weaker one by over a factor of two. Each PAW file was tested on a few small radicals or free ions, against all-electron X2C in PySCF in the same functional, with the coupling's operator by our own code. Each isotope below has VASP's error in a for the worst test with s-like spin, and for the worst with pure p or d spin, whose a comes from polarisation alone, where there was such a test. Those errors are percentages of the all-electron HSE06 value, and a positive one lies on the side away from zero. With p or d spin, much of r²SCAN's and PBEsol's difference from HSE06 in a is this error in the core's treatment, so b and the atoms' spins compare the functionals more fairly. The field gradients weren't tested in that way. Quadrupole couplings of B, Zn, Ga, Ge and In may be somewhat off. Searching 61 defects again, with three times the random moves, found a lower state at 7 of their 183 stable charges (4%).", "definitions": "Couplings are for H = S·A·I, with the state's whole spin S, and include the sign of the isotope's magnetic moment. The isotropic part a is the contact term. The axial part b is half of the dipolar principal value of largest size, so an axial tensor has a + 2b along its axis and a − b across it. At g = 2, 28.0 MHz splits a line by 1 mT. Vzz is the electric field gradient's principal value of largest size, and η is |Vxx − Vyy|/|Vzz|. In the methods other than HSE06, b and Vzz are from the principal values whose axes lie nearest to HSE06's. An atom's spin is the net spin, in electrons, of all the space that is nearer to it than to any other atom, so a vacancy's is shared among its neighbours. The parts by angular momentum are those within its PAW sphere, which misses much of a diffuse orbital and can take in some of a neighbour's. Places are in Å from the defect's middle. They and the axes are in the Cartesian frame of the primitive cell below. A small v is a vacancy.", "notes": ["The quadrupole coupling of Li may be somewhat too large. "], "structure_in_HSE06": {"in_words": "One Li lies on a 6-fold site of Ga, with 5 O at 1.94 to 2.22 Å. One N lies 0.88 Å from a 3-fold site of O, with 1 O at 1.36 Å and 2 Ga at 1.94 to 2.11 Å. Those two atoms are 2.98 Å apart. Of the host's other atoms, these have drawn apart: Ga–O from 1.94 to 3.06 Å.", "atoms_as_element_x_y_z_spin": ["Li -0.47 1.14 0.84 0.00", "N 0.47 -1.14 -0.84 0.72", "O 1.71 -1.56 -1.20 0.22", "O -2.33 0.93 0.30 0.00", "Ga -0.55 -0.58 -2.39 0.00", "O -0.58 2.62 2.15 0.00", "O 0.05 2.55 -0.50 0.00", "O 1.51 0.93 1.45 0.01", "Ga -0.42 -2.14 0.79 0.00", "O -0.58 -0.69 2.10 0.00", "O -0.09 -3.67 -0.43 0.02"]}, "spin_on_all_atoms_by_element": {"HSE06": {"Ga": 0.0, "Li": 0.0, "N": 0.72, "O": 0.28}, "DD-PBE0": {"Ga": 0.0, "Li": 0.0, "N": 0.72, "O": 0.27}, "r²SCAN": {"Ga": 0.0, "Li": 0.0, "N": 0.71, "O": 0.29}, "PBEsol": {"Ga": 0.01, "Li": 0.01, "N": 0.66, "O": 0.33}}, "isotopes": {"¹⁴N": {"I": "1", "γ/2π_MHz/T": 3.078, "Q_barn": 0.02044, "natural_abundance_percent": 99.632, "tests_on_radicals": {"with s-like spin": {"all_electron_a_in_HSE06_MHz": 127, "VASP's_error_percent": {"HSE06": 2, "r²SCAN": 13, "PBEsol": 5}}, "with pure p spin": {"all_electron_a_in_HSE06_MHz": 26.2, "VASP's_error_percent": {"HSE06": 6, "r²SCAN": 67, "PBEsol": 22}}, "VASP's_error_in_b_in_HSE06_percent": 3}}, "⁷Li": {"I": "3/2", "γ/2π_MHz/T": 16.548, "Q_barn": -0.04, "natural_abundance_percent": 92.41, "tests_on_radicals": {"with s-like spin": {"all_electron_a_in_HSE06_MHz": 385, "VASP's_error_percent": {"HSE06": -5, "r²SCAN": -7, "PBEsol": -4}}}}, "¹⁷O": {"I": "5/2", "γ/2π_MHz/T": -5.774, "Q_barn": -0.0256, "natural_abundance_percent": 0.038, "tests_on_radicals": {"with s-like spin": {"all_electron_a_in_HSE06_MHz": -275, "VASP's_error_percent": {"HSE06": 3, "r²SCAN": 15, "PBEsol": 6}}, "with pure p spin": {"all_electron_a_in_HSE06_MHz": -58.8, "VASP's_error_percent": {"HSE06": 5, "r²SCAN": 69, "PBEsol": 19}}, "VASP's_error_in_b_in_HSE06_percent": 2}}, "⁶⁹Ga": {"I": "3/2", "γ/2π_MHz/T": 10.248, "Q_barn": 0.171, "natural_abundance_percent": 60.108, "tests_on_radicals": {"with s-like spin": {"all_electron_a_in_HSE06_MHz": 1783, "VASP's_error_percent": {"HSE06": -1, "r²SCAN": -3, "PBEsol": 0}}, "with pure p spin": {"all_electron_a_in_HSE06_MHz": -310, "VASP's_error_percent": {"HSE06": 22, "r²SCAN": 31, "PBEsol": 5}}, "VASP's_error_in_b_in_HSE06_percent": -2}}}, "about_the_shells": "No symmetry was imposed on the runs. The approximate point group has those of the crystal's operations that keep the nearby atoms within 0.07 Å (0.2 Å in a flexible network, if its bonds match), and the main spins and their couplings within 15%, in HSE06 or on a mesh if one was run. Spins and tensors are averaged over it, since the supercell and its k-point often have less symmetry than the defect. Where they split like nuclei by more than that, the group found is too low. A shell is the nuclei of one element that lie about as far from the defect's middle and whose principal values match within about 5% of the largest, by symmetry or by chance. Its values are their mean, and its place, neighbours and axis are those of one of them. Only the defect's own atoms, those with the most spin and the most strongly coupled are given, and none that lies nearly as close to the defect's image in the next cell. The values are for one frozen structure, whose spin can be gathered on fewer atoms than ESR finds. A real centre that hops or tunnels between like distortions shows their average, and one on another of the host's sites may differ.", "approximate_point_group": "C1", "shells": [{"nucleus": "¹⁴N", "count": 1, "role": "the defect's own and the one with the most spin in HSE06", "place_Å": "0.47 -1.14 -0.84", "neighbours": "1 O at 1.36 Å and 2 Ga at 1.94 to 2.11 Å", "spin_on_each_atom": {"HSE06": 0.721, "DD-PBE0": 0.725, "r²SCAN": 0.713, "PBEsol": 0.655}, "spin_in_its_sphere_in_HSE06": {"s": 0.022, "p": 0.493}, "isotropic_a_MHz": {"HSE06": 37.3, "DD-PBE0": 37.8, "r²SCAN": 59.5, "PBEsol": 23.8}, "core's_part_of_a_in_HSE06_MHz": -37.8, "axial_b_MHz": {"HSE06": 38.0, "DD-PBE0": 38.2, "r²SCAN": 38.5, "PBEsol": 34.0}, "principal_values_in_HSE06_MHz": [113, -2.14, 0.61], "axis_of_b_in_HSE06": "0.35 0.87 0.33", "quadrupole_coupling_eQVzz/h_MHz": {"HSE06": -5.19, "DD-PBE0": -5.22, "r²SCAN": -5.17, "PBEsol": -4.61}, "η_in_HSE06": 0.86}, {"nucleus": "⁷Li", "count": 1, "role": "the defect's own", "place_Å": "-0.47 1.14 0.84", "from_the_nearest_atom_with_the_most_spin_Å": 2.98, "neighbours": "5 O at 1.94 to 2.22 Å", "spin_on_each_atom": {"HSE06": 0.004, "DD-PBE0": 0.004, "r²SCAN": 0.004, "PBEsol": 0.005}, "isotropic_a_MHz": {"HSE06": -0.13, "DD-PBE0": -0.13, "PBEsol": -0.1}, "axial_b_MHz": {"HSE06": 1.1, "DD-PBE0": 1.1, "r²SCAN": 1.07, "PBEsol": 1.03}, "principal_values_in_HSE06_MHz": [2.06, -1.26, -1.2], "axis_of_b_in_HSE06": "-0.38 0.72 0.57", "quadrupole_coupling_eQVzz/h_MHz": {"HSE06": -0.16, "DD-PBE0": -0.16, "r²SCAN": -0.16, "PBEsol": -0.15}}, {"nucleus": "¹⁷O", "count": 1, "place_Å": "1.71 -1.56 -1.20", "from_the_nearest_atom_with_the_most_spin_Å": 1.36, "neighbours": "1 N at 1.36 Å and 1 Ga at 1.96 Å", "spin_on_each_atom": {"HSE06": 0.222, "DD-PBE0": 0.22, "r²SCAN": 0.222, "PBEsol": 0.245}, "spin_in_its_sphere_in_HSE06": {"s": 0.004, "p": 0.178}, "isotropic_a_MHz": {"HSE06": -27.1, "DD-PBE0": -27.6, "r²SCAN": -40.0, "PBEsol": -13.3}, "core's_part_of_a_in_HSE06_MHz": 33.1, "axial_b_MHz": {"HSE06": -41.1, "DD-PBE0": -40.9, "r²SCAN": -40.2, "PBEsol": -42.4}, "principal_values_in_HSE06_MHz": [-109, 15.6, 12.4], "axis_of_b_in_HSE06": "0.34 0.88 0.35", "quadrupole_coupling_eQVzz/h_MHz": {"HSE06": -11.3, "DD-PBE0": -11.3, "r²SCAN": -11.3, "PBEsol": -10.4}, "η_in_HSE06": 0.13}, {"nucleus": "⁶⁹Ga", "count": 1, "place_Å": "-0.55 -0.58 -2.39", "from_the_nearest_atom_with_the_most_spin_Å": 1.94, "neighbours": "3 O at 1.80 to 1.85 Å and 1 N at 1.94 Å", "spin_on_each_atom": {"HSE06": -0.001, "DD-PBE0": -0.001, "r²SCAN": -0.002, "PBEsol": 0.002}, "spin_in_its_sphere_in_HSE06": {"s": -0.005, "p": -0.007, "d": 0.007}, "isotropic_a_MHz": {"HSE06": -98.9, "DD-PBE0": -99.5, "r²SCAN": -108, "PBEsol": -86.7}, "axial_b_MHz": {"HSE06": 3.47, "DD-PBE0": 3.49, "r²SCAN": 3.61, "PBEsol": 3.52}, "principal_values_in_HSE06_MHz": [-105, -99.8, -91.9], "axis_of_b_in_HSE06": "-0.18 0.96 -0.21", "quadrupole_coupling_eQVzz/h_MHz": {"HSE06": -23.3, "DD-PBE0": -23.4, "r²SCAN": -22.2, "PBEsol": -21.9}, "η_in_HSE06": 0.84}, {"nucleus": "⁶⁹Ga", "count": 1, "place_Å": "-0.42 -2.14 0.79", "from_the_nearest_atom_with_the_most_spin_Å": 2.11, "neighbours": "5 O at 1.94 to 2.03 Å and 1 N at 2.11 Å", "spin_on_each_atom": {"HSE06": -0.002, "DD-PBE0": -0.003, "r²SCAN": -0.004, "PBEsol": -0.001}, "spin_in_its_sphere_in_HSE06": {"s": -0.003, "p": -0.004, "d": 0.002}, "isotropic_a_MHz": {"HSE06": -56.4, "DD-PBE0": -56.6, "r²SCAN": -63.1, "PBEsol": -50.2}, "axial_b_MHz": {"HSE06": 1.22, "DD-PBE0": 1.21, "r²SCAN": 1.04, "PBEsol": 1.36}, "principal_values_in_HSE06_MHz": [-58.3, -57.1, -54.0], "axis_of_b_in_HSE06": "-0.04 0.02 1.00", "quadrupole_coupling_eQVzz/h_MHz": {"HSE06": 13.4, "DD-PBE0": 13.5, "r²SCAN": 12.9, "PBEsol": 12.6}, "η_in_HSE06": 0.81}, {"nucleus": "¹⁷O", "count": 1, "place_Å": "-0.09 -3.67 -0.43", "from_the_nearest_atom_with_the_most_spin_Å": 2.63, "neighbours": "3 Ga at 1.83 to 1.99 Å", "spin_on_each_atom": {"HSE06": 0.021, "DD-PBE0": 0.021, "r²SCAN": 0.024, "PBEsol": 0.027}, "spin_in_its_sphere_in_HSE06": {"s": 0.001, "p": 0.017}, "isotropic_a_MHz": {"HSE06": -7.04, "DD-PBE0": -7.11, "r²SCAN": -7.83, "PBEsol": -6.39}, "core's_part_of_a_in_HSE06_MHz": 2.9, "axial_b_MHz": {"HSE06": -3.94, "DD-PBE0": -3.89, "r²SCAN": -4.42, "PBEsol": -4.62}, "principal_values_in_HSE06_MHz": [-14.9, -3.24, -2.96], "axis_of_b_in_HSE06": "-0.14 0.99 -0.07", "quadrupole_coupling_eQVzz/h_MHz": {"HSE06": 5.11, "DD-PBE0": 5.09, "r²SCAN": 4.97, "PBEsol": 5.06}, "η_in_HSE06": 0.66}, {"nucleus": "¹⁷O", "count": 1, "place_Å": "-1.56 -2.10 -2.56", "from_the_nearest_atom_with_the_most_spin_Å": 2.83, "neighbours": "3 Ga at 1.83 to 1.94 Å", "spin_on_each_atom": {"HSE06": 0.017, "DD-PBE0": 0.017, "r²SCAN": 0.019, "PBEsol": 0.022}, "spin_in_its_sphere_in_HSE06": {"s": 0.001, "p": 0.014}, "isotropic_a_MHz": {"HSE06": -6.69, "DD-PBE0": -6.73, "r²SCAN": -7.3, "PBEsol": -6.65}, "core's_part_of_a_in_HSE06_MHz": 2.35, "axial_b_MHz": {"HSE06": -3.25, "DD-PBE0": -3.22, "r²SCAN": -3.67, "PBEsol": -3.86}, "principal_values_in_HSE06_MHz": [-13.2, -3.47, -3.41], "axis_of_b_in_HSE06": "0.68 0.38 0.63", "quadrupole_coupling_eQVzz/h_MHz": {"HSE06": 6.73, "DD-PBE0": 6.72, "r²SCAN": 6.59, "PBEsol": 6.63}, "η_in_HSE06": 0.06}, {"nucleus": "⁶⁹Ga", "count": 1, "place_Å": "2.83 -2.03 0.34", "from_the_nearest_atom_with_the_most_spin_Å": 2.78, "neighbours": "4 O at 1.80 to 1.96 Å", "spin_on_each_atom": {"HSE06": 0.0, "DD-PBE0": 0.0, "r²SCAN": 0.0, "PBEsol": 0.001}, "spin_in_its_sphere_in_HSE06": {"s": -0.001, "p": -0.001, "d": 0.001}, "isotropic_a_MHz": {"HSE06": -11.3, "DD-PBE0": -11.2, "r²SCAN": -13.0, "PBEsol": -10.3}, "axial_b_MHz": {"HSE06": 1.03, "DD-PBE0": 1.02, "r²SCAN": 1.11, "PBEsol": 1.27}, "principal_values_in_HSE06_MHz": [-13.0, -11.6, -9.23], "axis_of_b_in_HSE06": "-0.53 0.75 -0.39", "quadrupole_coupling_eQVzz/h_MHz": {"HSE06": 45.5, "DD-PBE0": 45.7, "r²SCAN": 43.5, "PBEsol": 42.9}, "η_in_HSE06": 0.21}], "agreement_between_methods": {"about": "Each is against HSE06. The overlap is 1 − Σ|s − s′|/Σ(|s| + |s′|) over all atoms, and is 1 where their spins are the same. The counts and the mean are over the shells above that have a principal value of 5 MHz or more in HSE06, and the mean is of the changes' sizes, in the principal value whose axis lies nearest to that of HSE06's largest. DD-PBE0 has nearly HSE06's share of exact exchange in this host, so their agreement is little test.", "DD-PBE0": {"overlap_of_the_atoms'_spins": 1.0, "shells_with_the_same_sign_of_a": "7 of 7", "same_strongest_shell": true, "mean_change_in_the_largest_principal_value_percent": 0}, "r²SCAN": {"overlap_of_the_atoms'_spins": 0.99, "shells_with_the_same_sign_of_a": "7 of 7", "same_strongest_shell": true, "mean_change_in_the_largest_principal_value_percent": 13}, "PBEsol": {"overlap_of_the_atoms'_spins": 0.94, "shells_with_the_same_sign_of_a": "7 of 7", "same_strongest_shell": false, "mean_change_in_the_largest_principal_value_percent": 10}}, "host_crystal": {"space_group": "C2/m", "primitive_cell_Å": ["0.0000 3.0398 0.0000", "-1.3888 0.0000 5.6410", "6.1283 -1.5199 0.0022"], "supercell_matrix": [[-2, -2, -1], [-4, 1, 0], [1, -1, -2]], "nearest_image_Å": 12.6}, "run_times": ["a rough start in PBEsol or PBEsol+U, an HSE06 relaxation, and the couplings in HSE06 and then in the three other methods, in VASP (170 atoms): 10,462 s on 32 vCPUs (AMD EPYC)."]}